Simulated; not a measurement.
{"formula": "TaVBr6", "space_group": "P-31m", "property": "band gap", "method": {"name": "HSE06, without phonons or spin–orbit coupling", "program": "dft", "known_error": "In our tests on 44 magnetic insulators of 3d metals, HSE06 missed the measured gap, mostly an edge of absorption, by 0.7 eV on average, and was usually too wide."}, "notes": ["Whether the gap is direct is judged in the zone of the magnetic cell, which is twice as large as the crystal's primitive cell and folds its bands.", "HSE06 can hold up moments and open a false gap in a compound that is really a metal, as many with one d electron or a mixed valence are.", "Spin–orbit coupling, which is left out, may change this gap.", "An atomic sphere holds only a third to three quarters of a 4d or 5d ion's spin.", "The remaining notes are on the crystal's structure and ground state.", "The magnetic orders were compared without spin–orbit coupling, which is strong on Ta, and can change which is lowest.", "r²SCAN+U+rVV10 can choose the wrong magnetic order, or give one to a crystal that really has none."], "caution": "The crystal's structure or ground state is in some doubt; see the notes after the results.", "structure": {"cell": {"a": 6.595, "c": 6.094}, "sites": [["Ta", "1a", 0, 0, 0], ["V", "1b", 0, 0, 0.5], ["Br", "6k", 0.318, 0, 0.2429]], "relaxed_in": "r²SCAN+U+rVV10 (U = 1 eV on V)", "starting_structure": "a calculated one, made by putting other elements into a structure from the Materials Project or the Crystallography Open Database and relaxing it with the learned potential PET-OMat"}, "values": {"band_gap_eV": 1.14, "gap_type": "direct", "least_direct_gap_eV": 1.14, "band_gap_with_spin_orbit_eV": null, "sizes_of_the_largest_moments_within_atomic_spheres_μB": {"V": 2.41, "Ta": 0.47}}, "ground_state": {"method": "r²SCAN+U+rVV10", "program": "dft", "energy_above_hull_meV_per_atom": 39, "band_gap_eV": 0.37, "band_gap_with_spin_orbit_eV": 0.29, "magnetic_order": "antiferromagnetic", "kind_of_order_is_decided_in_this_method": false}, "notes_on_the_results": {"notes": ["HSE06 with spin–orbit coupling isn't set up here for magnets. The change that the coupling makes in r²SCAN+U+rVV10 would leave a gap of 1.06 eV, but what it does to this partly filled shell there needn't hold in HSE06.", "The remaining notes are on the crystal's structure and ground state.", "The magnetic order is undecided, since the lowest states are too close to rank with confidence."]}, "run_times": {"this_property": ["HSE06 single point with band energies (16 atoms, 18 k-points, bands at 7 k-points, spin-polarised): 39 s on 16 vCPUs (AMD EPYC)."]}}